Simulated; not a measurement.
{"formula": "ScNiB4", "space_group": "Pbam", "property": "optical response and colour of a metal", "method": {"name": "r²SCAN", "program": "dft", "known_error": "In our tests on 21 metals, its reflectance near 633 nm missed the measured one by 4 percentage points in the median, but by 19 to 28 in copper, TiN and AuAl₂, and in an earlier test by 38 in VN."}, "notes": ["The spectrum is that of independent particles, without local fields or spin–orbit coupling. The free electrons' damping isn't calculated, but taken as 0.1 eV. The transitions between bands are smeared by 0.1 eV, and their lifetimes, which would smooth peaks and dips, are left out.", "A reflectance is a flat surface's at normal incidence, and the colour is that of its mirror reflection in daylight. They and ε are means over polarisations. The film is free-standing and has that mean ε, and the sunlight is AM1.5G. The sphere is far smaller than the wavelength, and a value for a range is a mean over photon energy. The dip is the lowest clear local minimum from 390 to 750 nm, and its place is only rough.", "The lowest plasmon is taken as the first energy at which ε₁ rises through zero with an ε₂ under 2, or under 5 if that zero is sharp. The strongest peak of energy loss can lie far higher. Over 8 eV ε₁ often grazes zero, so the plasmon can be many eV wide, and another zero could have counted. Its energy hasn't been tested against measurement."], "values": {"unscreened_plasma_energy_of_free_electrons_eV": 3.35, "least_unscreened_plasma_energy_over_polarisations_eV": 2.38, "polarisation_of_plasmon_and_onset": "along c", "lowest_plasmon_eV": 22.09, "interband_onset_eV": null, "reflectance_percent": {"450 nm": 40, "550 nm": 41, "633 nm": 43, "650 nm": 43}, "permittivity_at_633_nm": {"ε1": 4.3, "ε2": 13}, "dip_in_reflectance": {"wavelength_nm": 510, "reflectance_percent": 38}, "interband_ε2": {"0.5 eV": 58, "0.75 eV": 46, "1 eV": 25, "1.25 eV": 18, "1.5 eV": 14, "2 eV": 13, "3 eV": 12, "5 eV": 7.8}, "colour_CIELAB": {"L*": 70, "a*": 3, "b*": 2, "C*": 3}, "sunlight_absorbed_by_an_opaque_piece_percent": 50, "daylight_through_a_10_nm_film_percent": 34, "width_of_hyperbolic_range_eV": 0.0, "absorption_of_a_small_sphere_in_water_um2_per_um3": {"400 to 700 nm": 15, "700 to 1350 nm": 8.0}, "mean_interband_ε2_from_800_to_2500_nm": 30}, "structure": {"cell": {"a": 5.776, "b": 11.199, "c": 3.236}, "sites": [["Sc", "4g", 0.127, 0.1504, 0], ["Ni", "4g", 0.1346, 0.4116, 0], ["B", "4h", 0.0211, 0.6937, 0.5], ["B", "4h", 0.1159, 0.5488, 0.5], ["B", "4h", 0.1343, 0.9675, 0.5], ["B", "4h", 0.211, 0.8136, 0.5]], "relaxed_in": "r²SCAN", "starting_structure": "a calculated one from the Materials Project"}, "ground_state": {"method": "r²SCAN", "program": "dft", "energy_above_hull_meV_per_atom": 0, "magnetic_order": "none"}, "notes_on_the_results": {"notes": ["The free electrons' plasma energy is 3.35 eV (3.2 along a, 2.4 along b and 4.2 along c). The plasmon is given for light polarised along c, where the crystal conducts best. That polarisation's ε₁ first rises through zero at 1.45 eV, but with an ε₂ of 15 that is too damped to count as a plasmon. The lowest zero that is sharp, or has little loss, is the plasmon at 22.09 eV.", "For light polarised along c, the ε₂ of the transitions between bands is already over 1 at 0.3 eV, the lowest energy that is looked at, so no onset is given. A clear window, in which it stays under 1 just above the plasmon, is looked for only where the plasmon lies under 5 eV.", "At 633 nm, depending on the polarisation, it reflects 40% along a, 41% along b and 47% along c, a contrast of 7 points.", "The absorption of a small sphere of it in water has no strong, clear peak between 0.5 and 5 eV, but rises to 57 μm² per μm³ by 5 eV. The sphere's plasmon needs ε₁ near −3.5 and a small ε₂.", "From 3.91 eV to 6.67 eV, ε₁ is negative for one polarisation and positive for another, and that is the widest of several such stretches. But to count as hyperbolic it has to be larger in size than ε₂ in both, and no such range is 0.05 eV wide. Within that stretch it comes nearest at 6.04 eV, where ε is 1.1 + 5.7i along a, 0.68 + 5.6i along b and −1.1 + 5.7i along c."]}, "run_times": {"this_property": ["r²SCAN single point with independent-particle optics (24 atoms, 288 k-points, 114 empty bands): 33 min on 16 vCPUs (Intel Xeon)."]}}